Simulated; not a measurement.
{"formula": "ScTiP", "space_group": "P4/nmm", "property": "orbital make-up of the electronic states", "method": {"name": "r²SCAN, with Löwdin's projections of the states", "program": "our DFT code", "known_error": "In our tests on 61 crystals, our DFT code and VASP agreed within 0.05 eV on a centre and 1 point on a share nine times in ten, but another choice of orbitals often changes a share by 10 to 60% of itself, and typically moves a centre by 0.1 eV, or by 0.3 for an early metal's d and 0.7 for a metal's p."}, "notes": ["Our DFT code projects the states on free atoms' orbitals, made orthogonal by Löwdin's method, and our own script averages over energy, so counts and shares are approximate.", "A shell's centre is the mean energy of the middle 80% of its filled states, over all its element's atoms, and its marks are the means around their 10% and 90% points. Its count includes its share of the bonds, so a formally empty shell has one too.", "Energies are from the Fermi level, and states are counted down to −17 eV. A shell may have gaps between its marks, so its centre is a mean and needn't be a level. Weight in a distant band can pull a mark far out, and the centre too.", "Densities of states are of both spins, and are converged to about 5%, except beside narrow peaks and in dips. Those at the Fermi level are averaged over about 0.1 eV, so beside a steep edge they take in its tail.", "The rest of the states lies in shells that aren't named, such as most elements' outer s, or in no orbital, as between the atoms. Most metals' empty p shells aren't projected on, so their neighbours' counts and shares take in part of that weight.", "The d shell of Sc is wide enough to take in part of the neighbours' states, so its weight in the filled states and at the Fermi level can be too high."], "caution": "The crystal's structure or ground state is in some doubt; see the notes after the results.", "structure": {"origin_choice": 2, "cell": {"a": 3.748, "c": 7.101}, "sites": [["Sc", "2c", 0.25, 0.25, 0.3568], ["Ti", "2a", 0.75, 0.25, 0], ["P", "2c", 0.25, 0.25, 0.7441]], "relaxed_in": "r²SCAN", "starting_structure": "a calculated one from the Alexandria database"}, "values": {"filled_shells": {"Sc 3d": {"electrons_per_atom": 2.0, "centre_eV": -2.02, "lower_mark_eV": -6.5, "upper_mark_eV": -0.2}, "Ti 3d": {"electrons_per_atom": 3.1, "centre_eV": -1.59, "lower_mark_eV": -4.8, "upper_mark_eV": -0.3}, "P 3p": {"electrons_per_atom": 4.0, "centre_eV": -3.99, "lower_mark_eV": -5.3, "upper_mark_eV": -2.6}}, "states_at_the_fermi_level_per_eV_per_atom": 0.65, "mean_states_per_eV_per_atom_in_ranges_from_the_fermi_level": {"−1.5 to 0 eV": 0.84, "−0.3 to 0 eV": 0.71, "0 to 0.3 eV": 0.73, "0 to 1.5 eV": 0.67}, "shares_at_the_fermi_level_percent": {"Sc 3d": 45, "Ti 3d": 45, "P 3p": 2, "the rest": 8}, "states_at_the_fermi_level_per_eV_per_atom_of_its_element": {"Sc 3d": 0.89, "Ti 3d": 0.88, "P 3p": 0.03}}, "ground_state": {"method": "r²SCAN", "program": "our DFT code", "energy_above_hull_meV_per_atom": 0, "magnetic_order": "ferromagnetic", "kind_of_order_is_decided_in_this_method": false}, "notes_on_the_results": {"notes": ["Within 1.5 eV of the Fermi level the density of states, per eV and atom and averaged over about 0.1 eV, is highest (1.56) at −1.20 eV. It stays above half of that from −1.38 to −0.93 eV. Within 1.5 eV of the Fermi level it is lowest (0.28) at the lower end of that range.", "The remaining notes are on the crystal's structure and ground state.", "The magnetic order is undecided, since the lowest states are too close to rank with confidence. DFT often gives a metal weak moments that the real one lacks, so this one's may not be real."]}, "run_times": {"this_property": ["Our DFT code, r²SCAN single point with density of states (6 atoms, 500 k-points, 3,240-point k-mesh for the density of states, spin-polarised): 24 s on 16 vCPUs (AMD EPYC)."]}}